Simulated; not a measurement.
{"formula": "TiFe4Ga", "space_group": "F-43m", "property": "Bader charges", "method": {"name": "r²SCAN, with Bader's analysis of the density", "program": "our DFT code", "known_error": "In our tests on over 100 crystals, our DFT code's and VASP's mean charges of an element differed by 0.01 e in the median, and by about 0.3 e at most, in perchlorates, where our DFT code's match a calculation with all the electrons."}, "notes": ["A Bader charge is not an oxidation state: in a salt it's usually smaller, and in an alloy it also counts how the atoms share the space.", "Our own script averages the atoms' charges, and gives any maximum of the density on a bond between two like atoms of a non-metal or metalloid to those atoms.", "Electrons between the atoms, as in an electride, count as an atom's unless the density has a maximum there.", "The remaining notes are on the crystal's structure and ground state.", "r²SCAN puts the magnetic metals Cr, Fe and Co too low in energy beside many of their compounds, so one that has been made can seem unstable, most of all where that element is among its competing phases.", "r²SCAN can give a metal moments that are too large, or that the real one lacks, and can choose the wrong order."], "values": {"mean_charges_e": {"Ti": 1.32, "Fe": -0.33, "Ga": -0.01}, "mean_basin_volumes_Å3": {"Ti": 10.4, "Fe": 12.8, "Ga": 14.8}}, "structure": {"cell": {"a": 6.741}, "sites": [["Ti", "4a", 0, 0, 0], ["Fe", "16e", 0.6244, 0.6244, 0.6244], ["Ga", "4c", 0.25, 0.25, 0.25]], "relaxed_in": "r²SCAN", "starting_structure": "a calculated one from the Alexandria database"}, "ground_state": {"method": "r²SCAN", "program": "our DFT code", "energy_above_hull_meV_per_atom": 76, "magnetic_order": "ferrimagnetic"}, "run_times": {"this_property": ["Our DFT code, r²SCAN single point with Bader charges (6 atoms, 11×11×11 k-mesh, spin-polarised): 45 s on 4 vCPUs (AMD EPYC)."]}}